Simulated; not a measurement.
{"formula": "Cd3ZnSe4", "space_group": "P-43m", "property": "point defect", "of": {"defect": "interstitial H"}, "method": {"name": "r²SCAN+rVV10 supercell at one k-point, searched from several starting structures in PBEsol, corrected for its size, and set against HSE06's band edges", "program": "VASP 6.6.1, with our DFT code for the band edges and the permittivity, and pydefect 0.10.1 for the correction", "known_error": "Hydrogen's levels were 0.07 eV from measured ones on average in eight semiconductors; formation energies were 0.5 eV off for Schottky and Frenkel pairs, nearly all in halides, and a like calculation of neutral oxygen vacancies was 0.8 eV off."}, "notes": ["Charges from +1 to −1 were calculated, in a supercell of 48 atoms whose images lie 10.4 Å apart. There, at one mean-value k-point, away from Γ, VASP relaxed ten defect structures with PBEsol, and then, with r²SCAN+rVV10, the best at each charge that the defect held. A relaxation stops, often at its first step in the second functional, once it is predicted to gain under 4 meV more in the first or 8 meV in the second, and that gain is counted. One that runs out of steps may have up to 50 meV left. The size correction (after Kumagai and Oba) uses a static permittivity of 9.8.", "H₂ is taken as no richer than at 1000 K and 1 bar, and all else is at 0 K.", "Only its likeliest places were calculated, so a lower one may have been missed. Only the nearest neighbours are listed, so longer bonds may be left out.", "The remaining notes are on the crystal's structure and ground state.", "The gap in r²SCAN+rVV10 is typically 20 to 30% too narrow, by our tests."], "structure": {"cell": {"a": 5.984}, "sites": [["Cd", "3c", 0, 0.5, 0.5], ["Zn", "1a", 0, 0, 0], ["Se", "4e", 0.2376, 0.2376, 0.2376]], "relaxed_in": "r²SCAN+rVV10", "starting_structure": "a calculated one from the Materials Project"}, "values": {"host_band_gap_eV": 1.7, "stable_charges": [1, -1], "transition_levels": [{"charges": "+1/-1", "above_valence_band_eV": 1.53, "below_conduction_band_eV": 0.17}], "formation_energy_with_fermi_level_at_valence_band_top_eV": {"+1": 0.66, "-1": 3.71}, "formation_energy_with_fermi_level_in_mid_gap_eV": 1.51, "growth_for_these_energies": {"favours_the_defect": "most", "chemical_potentials_from_elements_at_0_K_eV": {"H": -0.71}, "in_equilibrium_with": ["H₂ gas at 1000 K and 1 bar"]}}, "ground_state": {"method": "r²SCAN+rVV10", "program": "our DFT code", "energy_above_hull_meV_per_atom": 9, "magnetic_order": "none"}, "notes_on_the_results": {"notes": ["Aligned by the mean electrostatic potential, HSE06's valence-band top lies 0.28 eV below r²SCAN+rVV10's, and its conduction-band bottom 0.25 eV above r²SCAN+rVV10's, whose gap is 1.16 eV with the supercell's settings. Unless it is said below, a deep level stays put while those edges move, so its depth changes by that edge's shift.", "The level (+1/−1) takes more than one electron at once (negative U), and there the charge 0 lies 0.15 eV higher by a hydrogen-like estimate.", "At a charge of +1, it has 1 Se at 1.44 Å, and one Zn atom has moved 0.7 Å away from it. At a charge of −1, it has 1 Zn at 1.66 Å, and one Zn atom has moved 1.1 Å towards it."]}, "run_times": {"this_property": ["Our DFT code, r²SCAN single point, 2 runs (8 atoms): 8 s (54 k-points) and 8 s (256 k-points) on 4 vCPUs (AMD EPYC).", "Our DFT code, r²SCAN single point with band energies, 3 runs (8 atoms): from 5 s (5×5×5 k-mesh, bands at 4 k-points) to 9 s (54 k-points, bands at 19 k-points) on 4 vCPUs (AMD EPYC), summing to 21 s.", "Our DFT code, HSE06 single point (8 atoms, 5×5×5 k-mesh): 32 s on 16 vCPUs (AMD EPYC).", "Our DFT code, r²SCAN DFPT Γ-point phonons, permittivity and Born charges with their ground state (8 atoms, 108 k-points, 500-point k-mesh for the density and further k-points of its own for the field's response): 44 s on 16 vCPUs (AMD EPYC).", "pydefect, finite-size charge corrections, 13 runs: 2 to 4 s each on 4 vCPUs (AMD EPYC), summing to 33 s.", "Its runs, timed or not, include those on the perfect crystal, and any on an element, but not those behind its hull of competing phases."]}}